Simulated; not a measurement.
{"formula": "LiAlGe", "space_group": "F-43m", "property": "point defect", "of": {"defect": "Li on Al's site"}, "method": {"name": "r²SCAN supercell at one k-point, searched from several starting structures in PBEsol, corrected for its size, and set against HSE06's band edges", "program": "VASP 6.6.1, with our DFT code for the band edges and the permittivity, and pydefect 0.10.1 for the correction"}, "notes": ["Only the nearest neighbours are listed, so longer bonds may be left out."], "caution": "Some of these results are doubtful; see the notes after them.", "values": {"host_band_gap_eV": 0.42, "stable_charges": [0, -1, -2], "transition_levels": [{"charges": "0/-1", "above_valence_band_eV": 0.02, "below_conduction_band_eV": 0.4, "kind": "shallow acceptor"}, {"charges": "-1/-2", "above_valence_band_eV": 0.08, "below_conduction_band_eV": 0.34, "kind": "shallow acceptor"}], "formation_energy_with_fermi_level_at_valence_band_top_eV": {"0": 0.9, "-1": 0.92, "-2": 1.0}, "formation_energy_with_fermi_level_in_mid_gap_eV": 0.58, "growth_for_these_energies": {"favours_the_defect": "most", "chemical_potentials_from_elements_at_0_K_eV": {"Li": -0.53, "Al": -0.47}, "in_equilibrium_with": ["solid Li₉Ge₄ (structure by analogy)", "solid LiGe from the Materials Project"]}, "opposite_growth": {"chemical_potentials_from_elements_at_0_K_eV": {"Li": -1.08, "Al": 0.0}, "in_equilibrium_with": ["elemental Al", "elemental Ge"], "adds_to_formation_energy_eV": 1.02}}, "structure": {"cell": {"a": 5.968}, "sites": [["Li", "4a", 0, 0, 0], ["Al", "4b", 0.5, 0.5, 0.5], ["Ge", "4c", 0.25, 0.25, 0.25]], "relaxed_in": "r²SCAN", "starting_structure": "a measured one from the Crystallography Open Database"}, "ground_state": {"method": "r²SCAN", "program": "our DFT code", "energy_above_hull_meV_per_atom": 0, "magnetic_order": "none"}, "notes_on_the_results": {"notes": ["Charges from +2 to −2 were calculated, in a supercell of 48 atoms whose images lie 10.3 Å apart. There, at one mean-value k-point, away from Γ, VASP relaxed 14 defect structures with PBEsol, and then, with r²SCAN, the best at each charge that the defect held. A relaxation stops, often at its first step in the second functional, once it is predicted to gain under 4 meV more in the first or 8 meV in the second, and that gain is counted. One that runs out of steps may have up to 50 meV left. The size correction (after Kumagai and Oba) uses a static permittivity of 16.9.", "Aligned by the mean electrostatic potential, HSE06's valence-band top lies 0.14 eV below r²SCAN's, and its conduction-band bottom level with r²SCAN's, whose gap is 0.28 eV with the supercell's settings. Unless it is said below, a deep level stays put while those edges move, so its depth changes by that edge's shift.", "The level (0/−1) is shallow: no deeper state of its hole was found by a search that began in PBEsol, and a hydrogen-like model with a calculated band mass of 0.41 free-electron masses binds it by roughly 0.02 eV. The level (−1/−2) is shallow: no deeper state of its hole was found by a search that began in PBEsol, and a hydrogen-like model with a calculated band mass of 0.41 free-electron masses binds it by roughly 0.079 eV.", "At a charge of −2, it has 4 Ge at 2.63 Å and 6 Li at 2.86 to 2.90 Å, where Al had 4 Ge at 2.58 Å and 6 Li at 2.98 Å.", "With the Fermi level at the valence-band top, the formation energy is 3.40 eV at a charge of +2. By these runs that charge is never stable, and in a larger cell the defect may not keep it.", "The remaining notes are on the crystal's structure and ground state.", "Learned potentials relaxed some other structures of this formula and put them higher, and DFT didn't calculate them, so one may still be lower.", "In r²SCAN, a gap as narrow as this crystal's is often half the real one, or less."], "on_the_method": {"known_error": "This sort of defect wasn't checked systematically, but donors' levels deeper than 0.1 eV were 0.4 eV from measured ones on average, and anion vacancies' 0.6 eV; formation energies were 0.5 eV off for Schottky and Frenkel pairs, nearly all in halides, and a like calculation of neutral oxygen vacancies was 0.8 eV off."}}, "run_times": {"this_property": ["Our DFT code, r²SCAN single point (3 atoms, 6×6×6 k-mesh): 4 s on 4 vCPUs (AMD EPYC).", "Our DFT code, HSE06 single point with band energies (3 atoms, 7×7×7 k-mesh, bands at 2 k-points): 19 s on 16 vCPUs (AMD EPYC).", "Our DFT code, r²SCAN single point with band energies (3 atoms, 7×7×7 k-mesh, bands at 4 k-points): 5 s on 4 vCPUs (AMD EPYC).", "Our DFT code, r²SCAN DFPT Γ-point phonons, permittivity and Born charges with their ground state (3 atoms, 7×7×7 k-mesh, 10×10×10 k-mesh for the density and further k-points of its own for the field's response): 20 s on 4 vCPUs (AMD EPYC).", "pydefect, finite-size charge corrections, 13 runs: 2 to 3 s each on 4 vCPUs (AMD EPYC), summing to 29 s.", "Its runs, timed or not, include those on the perfect crystal, and any on an element, but not those behind its hull of competing phases."]}}